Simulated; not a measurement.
{"formula": "BaAg2GeS4", "space_group": "I-42m", "property": "Bader charges", "method": {"name": "r²SCAN, with Bader's analysis of the density", "program": "our DFT code", "known_error": "In our tests on over 100 crystals, our DFT code's and VASP's mean charges of an element differed by 0.01 e in the median, and by about 0.3 e at most, in perchlorates, where our DFT code's match a calculation with all the electrons."}, "notes": ["A Bader charge is not an oxidation state: in a salt it's usually smaller, and in an alloy it also counts how the atoms share the space.", "Our own script averages the atoms' charges, and gives any maximum of the density on a bond between two like atoms of a non-metal or metalloid to those atoms.", "The remaining notes are on the crystal's structure and ground state.", "r²SCAN puts Cu's and Ag's filled d levels too high, so such a compound's gap is typically 0.6 to 1.1 eV too narrow, and can close."], "structure": {"cell": {"a": 6.829, "c": 8.135}, "sites": [["Ag", "4d", 0, 0.5, 0.25], ["Ba", "2a", 0, 0, 0], ["Ge", "2b", 0, 0, 0.5], ["S", "8i", 0.1889, 0.1889, 0.3447]], "relaxed_in": "r²SCAN", "starting_structure": "a measured one from the Crystallography Open Database"}, "values": {"mean_charges_e": {"Ag": 0.41, "Ba": 1.54, "Ge": 1.44, "S": -0.95}, "mean_basin_volumes_Å3": {"Ag": 22.1, "Ba": 26.4, "Ge": 12.5, "S": 26.6}}, "ground_state": {"method": "r²SCAN", "program": "our DFT code", "energy_above_hull_meV_per_atom": 0, "magnetic_order": "none"}, "run_times": {"this_property": ["Our DFT code, r²SCAN single point with Bader charges (8 atoms, 192 k-points): 10 s on 4 vCPUs (AMD EPYC)."]}}